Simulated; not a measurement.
{"series": "Al(N(CH3)2)2(CH3)*, on the clean faces of conductors", "what_changes": "the face", "about": "These values are gathered from the members' own records, and the series may have further members that aren't given here. A pair of members is compared in the methods that have both. The methods disagree on it if two put it in opposite orders, each by more than any stated margin, and it's otherwise too close to tell if one is within that margin. Signs are counted likewise. A percentage is null where the mean size is within the margin. Agreement between methods doesn't show that they're right.", "quantities": [{"quantity": "the energy of Al(N(CH3)2)2(CH3)(g) → Al(N(CH3)2)2(CH3)*, in eV", "methods_and_checks": ["Plane-wave PAW DFT. rev-vdW-DF2 made the structures and vibrations, from starts that learned potentials proposed, and r²SCAN+rVV10, optB88-vdW and RPBE are single points on those structures. optB88-vdW is close kin to rev-vdW-DF2, so their agreement shows little, and RPBE has no dispersion, so it binds large fragments too weakly. A star marks what is adsorbed. Each fragment is alone in its cell on a clean face, where a film that grows is crowded and rough. Energies are electronic, with no zero-point energy unless they say so. Against 9 binding energies of H, O and small molecules on Ru, Rh and Ir, derived from measurements, the mean absolute error was 0.33 eV (29% of the mean size) in rev-vdW-DF2, 0.49 (43%) in r²SCAN+rVV10, 0.33 (29%) in optB88-vdW and 0.29 (25%) in RPBE. In rev-vdW-DF2, all of them were too strong. RPBE's error is mostly that of NH₃ and two alkanes, which it binds too weakly or not at all. In rev-vdW-DF2, 7 differences between them of over 0.2 eV (0.61 on average) were 25% off, and 100% had the right sign. So rev-vdW-DF2 missed our pass mark (0.2 eV and 25%, with differences under 50% off and 85% right in sign). Trends between faces are barely tested. No measured case had a halogen, a precursor or a large ligand, or was on Mo or a compound. In all 26 whole reactions that were checked against tabulated enthalpies (of metal halides, carbonyls and RuO₄), all four methods put the way from the gaseous precursor to the film too far uphill, by a mean 1.6 to 1.9 eV a molecule (47% to 57% of the mean size). Their spread doesn't show this error, and how it's shared among the steps is unknown."], "members": [{"member": "Al₃Ta(110)", "rev-vdW-DF2": -2.88, "r²SCAN+rVV10": -3.1, "optB88-vdW": -2.9, "RPBE": -1.32}, {"member": "Al₃Ti(110)", "rev-vdW-DF2": -2.61, "r²SCAN+rVV10": -2.8, "optB88-vdW": -2.64, "RPBE": -1.1}, {"member": "D0₂₃-ZrAl₃(110)", "rev-vdW-DF2": -2.81, "r²SCAN+rVV10": -3.01, "optB88-vdW": -2.84, "RPBE": -1.31}, {"member": "γ-TiAl(110)", "rev-vdW-DF2": -2.65, "r²SCAN+rVV10": -2.87, "optB88-vdW": -2.69, "RPBE": -1.22}], "agreement": {"margin": 0.05, "all methods but RPBE": {"on_each_member's_sign": {"agree": 4, "disagree": 0}, "on_each_pair's_order": {"agree": 5, "disagree": 0, "too_close_to_tell": 1}}, "all methods": {"on_each_member's_sign": {"agree": 4, "disagree": 0}, "on_each_pair's_order": {"agree": 4, "disagree": 0, "too_close_to_tell": 2}}, "r²SCAN+rVV10 against rev-vdW-DF2": {"on_each_member's_sign": {"agree": 4, "disagree": 0}, "on_each_pair's_order": {"agree": 5, "disagree": 0, "too_close_to_tell": 1}, "mean_difference": -0.208, "mean_absolute_difference_as_percent_of_the_mean_size": 7.6, "mean_absolute_difference_in_changes_between_members_as_percent_of_their_mean_size": 11.3}, "optB88-vdW against rev-vdW-DF2": {"on_each_member's_sign": {"agree": 4, "disagree": 0}, "on_each_pair's_order": {"agree": 5, "disagree": 0, "too_close_to_tell": 1}, "mean_difference": -0.03, "mean_absolute_difference_as_percent_of_the_mean_size": 1.1, "mean_absolute_difference_in_changes_between_members_as_percent_of_their_mean_size": 6.2}, "RPBE against rev-vdW-DF2": {"on_each_member's_sign": {"agree": 4, "disagree": 0}, "on_each_pair's_order": {"agree": 4, "disagree": 0, "too_close_to_tell": 2}, "mean_difference": 1.5, "mean_absolute_difference_as_percent_of_the_mean_size": 54.8, "mean_absolute_difference_in_changes_between_members_as_percent_of_their_mean_size": 41.2}}}]}